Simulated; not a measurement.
{"formula": "TiW2", "space_group": "P-3m1", "property": "relaxed structure and formation energy", "method": {"name": "r²SCAN", "program": "our DFT code", "known_error": "On alloys and other crystals with few anions or none in our tests, it missed measured formation enthalpies by 0.05 eV per atom and volumes by 1.5% on average. Its competing phases and elements may have used one too. Put on one zero, their energies agreed within 0.13 meV per atom in nine of ten, but about one magnetic run in fifty ended in another state."}, "notes": ["A learned potential took the relaxation's first steps, and DFT finished it. No distortion of lower symmetry was looked for, except any that an order of spins or orbitals brings, so the crystal may be unstable against one.", "The values with spin–orbit coupling rest on a further run, with no atom moved and the spins started along c. All the others leave it out. In our tests on six compounds, our DFT code and VASP differed by 0.01 eV per atom on average in the coupling's effect on the formation energy.", "The hull is built from a list of measured and predicted phases of these elements, in the same method. Most of those were relaxed by a learned potential and then loosely by DFT, which in a few left the potential's cell as it was.", "In our tests the cohesive energies of 22 transition metals missed by 0.4 eV per atom on average, and a compound carries its elements' errors in proportion.", "The states at the Fermi level are averaged over about 0.1 eV.", "The formation energy is relative to ω-Ti (lower in r²SCAN than its usual form) and bcc W."], "caution": "Some of these results are doubtful; see the notes after them.", "values": {"formation_energy_eV_per_atom": -0.062, "energy_above_hull_meV_per_atom": 9, "cohesive_energy_eV_per_atom": 6.94, "band_gap_eV": 0.0, "states_at_fermi_level_per_eV_per_atom": 0.77, "unenhanced_sommerfeld_coefficient_mJ_per_K2_per_mol_of_atoms": 1.82, "density_g_per_cm3": 14.44, "volume_Å3_per_atom": 15.93, "magnetic_order": "antiferromagnetic", "kind_of_order_is_decided_in_this_method": false, "net_moment_μB_per_formula_unit": 0.0, "formation_energy_with_spin_orbit_eV_per_atom": -0.046, "band_gap_with_spin_orbit_eV": 0.0, "states_at_fermi_level_with_spin_orbit_per_eV_per_atom": 0.76, "dimensions_of_bonding": 3, "is_polar": false, "nearest_neighbours_Å": {"W–W": 2.71, "Ti–Ti": 2.74}, "neighbours": {"Ti": "2 Ti at 2.74 Å and 12 W (6 at 2.76 and 6 at 3.14 Å)", "W": "8 W (3 at 2.71, 2 at 2.74 and 3 at 3.23 Å) and 6 Ti (3 at 2.76 and 3 at 3.14 Å)"}, "lowest_mixture_of_other_formulas": [{"formula": "TiW4", "space_group": "R-3m", "share_of_atoms": 0.833, "formation_energy_eV_per_atom": -0.085, "structure_is_from": "our own calculations"}, {"formula": "Ti", "share_of_atoms": 0.167}], "energy_above_that_mixture_meV_per_atom": 9}, "structure": {"cell": {"a": 4.487, "c": 2.74}, "sites": [["Ti", "1a", 0, 0, 0], ["W", "2d", "1/3", "2/3", 0.3521]], "relaxed_in": "r²SCAN", "before_relaxation": {"source": "a guess, made by putting other elements into another crystal's structure, and relaxing or resizing it with learned potentials", "space_group": "P-3m1", "cell": {"a": 4.46, "c": 2.782}, "sites": [["Ti", "1a", 0, 0, 0], ["W", "2d", "1/3", "2/3", 0.3478]]}}, "notes_on_the_results": {"notes": ["Another structure of this formula, one from Alexandria in space group I4/mmm, lies 34 meV per atom above the crystal.", "The relaxed crystal is itself among the listed phases, one built by analogy with a form of Ti₂W₃Mo.", "The magnetic order is undecided, since the lowest states are too close to rank with confidence. DFT often gives a metal weak moments that the real one lacks, so this one's may not be real."]}, "run_times": {"relaxation_and_ground_state": ["The learned potential PET-MAD, first guess at the structure, which DFT may not use (3 atoms): 8 s on 4 vCPUs (AMD EPYC).", "Our DFT code, r²SCAN single point, 5 runs (3 atoms): from 5 s (1,050 k-points, light settings) to 9 s (1,152 k-points, spin-polarised, light settings) on 4 vCPUs (AMD EPYC), summing to 36 s.", "Our DFT code, r²SCAN single point, 4 runs (spin-polarised): from 9 s (6 atoms, 576 k-points, light settings) to 18 s (6 atoms, 2,304 k-points) on 16 vCPUs (AMD EPYC), summing to 52 s.", "Our DFT code, r²SCAN relaxation (3 atoms, 975 k-points, spin-polarised, 6 steps): 16 s on 4 vCPUs (AMD EPYC).", "Our DFT code, r²SCAN relaxation, 3 runs (spin-polarised): from 14 s (6 atoms, 392 k-points, 6 steps) to 31 s (6 atoms, 2,304 k-points, 5 steps) on 16 vCPUs (AMD EPYC), summing to 64 s.", "Our DFT code, r²SCAN single point, 2 runs (spin-polarised, light settings): 16 s (6 atoms, 525 k-points) and 61 s (12 atoms, 243 k-points) on 4 vCPUs (AMD EPYC).", "Our DFT code, r²SCAN single point, 2 runs (spin-polarised, light settings): 14 s (6 atoms, 576 k-points) and 50 s (12 atoms, 288 k-points) on 16 vCPUs (AMD EPYC).", "Our DFT code, r²SCAN single point with band energies (6 atoms, 2,304 k-points, bands at 591 k-points, spin-polarised): 25 s on 16 vCPUs (AMD EPYC).", "Our DFT code, r²SCAN single point with density of states (6 atoms, 192 k-points, 1,536-point k-mesh for the density of states, spin-polarised): 13 s on 16 vCPUs (AMD EPYC).", "Our DFT code, r²SCAN+SOC single point with density of states (6 atoms, 192 k-points, 1,536-point k-mesh for the density of states): 89 s on 16 vCPUs (AMD EPYC).", "Together these used 91 vCPU-minutes."]}}